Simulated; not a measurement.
{"formula": "Dy3CoGaS7", "space_group": "P6_3", "property": "relaxed structure and formation energy", "method": {"name": "r²SCAN", "program": "our DFT code", "known_error": "On compounds of trivalent lanthanides with 4f in the core in our tests, it missed measured volumes by 1.5% and five formation enthalpies by 0.1 eV per atom on average. Its competing phases and elements may have used one too. Put on one zero, their energies agreed within 0.13 meV per atom in nine of ten, but about one magnetic run in fifty ended in another state."}, "notes": ["A learned potential took the relaxation's first steps, and DFT finished it. No distortion of lower symmetry was looked for, except any that an order of spins or orbitals brings, so the crystal may be unstable against one.", "The hull is built from a list of measured and predicted phases of these elements, in the same method. Most of those were relaxed by a learned potential and then loosely by DFT, which in a few left the potential's cell as it was.", "A label such as S1 counts that element's sites, in the structure's order.", "Our list of phases has no other structure of this formula, so none was compared.", "Dy is calculated as trivalent, with its 4f electrons held in the core, so their moment and levels are left out. Its PAW file is pslibrary's, regenerated with an added f projector that was set by agreement with VASP.", "Holding 4f in the core leaves false steps in formation energy from one lanthanide to the next. The energy above the hull mostly cancels these steps. A frozen 4f shell overstates the lanthanides' contraction. In our r²SCAN tests against measured cells, insulators' volumes were typically 2% too large with Pr or Nd and 1 to 2% too small with Dy to Tm, against 0.5% too large with Y, La or Lu.", "Its gap is called direct or indirect in the zone of the magnetic cell, which is twice as large as the crystal's primitive cell and folds its bands.", "r²SCAN can choose the wrong magnetic order, or give one to a crystal that really has none."], "caution": "Some of these results are doubtful; see the notes after them.", "values": {"formation_energy_eV_per_atom": -1.745, "energy_above_hull_meV_per_atom": 26, "band_gap_eV": 0.66, "gap_is_direct": true, "least_direct_gap_eV": 0.66, "density_g_per_cm3": 5.72, "volume_Å3_per_atom": 20.32, "magnetic_order_without_4f_moments": "antiferromagnetic", "kind_of_order_is_decided_in_this_method": false, "net_moment_without_4f_moments_μB_per_formula_unit": 0.0, "dimensions_of_bonding": 3, "is_polar": true, "nearest_neighbours_Å": {"Ga–S": 2.24, "Co–S": 2.44, "Dy–S": 2.74}, "neighbours": {"Dy": "7 S at 2.74 to 3.00 Å [2 more S at 3.82 to 3.83 Å]", "Co": "6 S (3 at 2.44 and 3 at 2.55 Å) [CoS₆ octahedron, angles 84 to 94°]", "Ga": "4 S (1 at 2.24 and 3 at 2.26 Å) [GaS₄ tetrahedron, angles 103 to 115°]", "S1": "1 Ga at 2.24 Å and 3 Dy at 2.74 Å", "S2": "1 Ga at 2.26 Å and 3 Dy (1 at 2.77, 1 at 2.83 and 1 at 3.00 Å)", "S3": "2 Co at 2.44 and 2.55 Å and 3 Dy (1 at 2.76, 1 at 2.77 and 1 at 2.86 Å)"}, "shortest_distances_of_other_pairs_Å": {"Co–Co": 3.07, "Dy–Co": 3.32, "Dy–Ga": 3.57}, "lowest_mixture_of_other_formulas": [{"formula": "Dy3GaS6", "space_group": "Cmc2_1", "share_of_atoms": 0.833, "formation_energy_eV_per_atom": -2.023, "structure_is_from": "the Materials Project"}, {"formula": "CoS", "space_group": "F-43m", "share_of_atoms": 0.167, "formation_energy_eV_per_atom": -0.51, "structure_is_from": "our own calculations"}], "energy_above_that_mixture_meV_per_atom": 26}, "structure": {"cell": {"a": 9.579, "c": 6.138}, "sites": [["Dy", "6c", 0.1559, 0.377, 0], ["Co", "2a", 0, 0, 0.173], ["Ga", "2b", "1/3", "2/3", 0.5735], ["S", "2b", "1/3", "2/3", 0.2082], ["S", "6c", 0.0881, 0.5674, 0.7312], ["S", "6c", 0.1028, 0.2358, 0.4081]], "relaxed_in": "r²SCAN", "before_relaxation": {"source": "a calculated one from the Materials Project", "space_group": "P6_3", "cell": {"a": 9.541, "c": 6.134}, "sites": [["Dy", "6c", 0.1545, 0.3733, 0], ["Co", "2a", 0, 0, 0.166], ["Ga", "2b", "1/3", "2/3", 0.5717], ["S", "2b", "1/3", "2/3", 0.2049], ["S", "6c", 0.0857, 0.5669, 0.7295], ["S", "6c", 0.0956, 0.2236, 0.4095]]}}, "notes_on_the_results": {"notes": ["Its opposed spins lie so far apart that its lead over parallel ones probably comes from another filling of the orbitals, and not from their coupling, so the kind of order isn't decided.", "Through its 7 S, Dy shares a face with 1 Co, edges with 4 Dy, 1 Co and 1 Ga, and corners with 6 Dy, 1 Co and 2 Ga. Through its 6 S, Co shares faces with 3 Dy and 2 Co, edges with 3 Dy, and corners with 3 Dy. Through its 4 S, Ga shares edges with 3 Dy, and corners with 6 Dy.", "The formation energy is relative to hcp Dy (taken without spin, though weak 5d moments would lower that metal by about 20 meV per atom in r²SCAN with 4f frozen), ferromagnetic fcc Co (lower in r²SCAN than its usual form), α-Ga and orthorhombic S₈.", "In its magnetic order, a distortion shifts atoms by up to 0.02 Å, which is averaged out in the structure that is given.", "Without a U, the gap in r²SCAN of a compound with moments on an open d shell can be several times too narrow."]}, "run_times": {"relaxation_and_ground_state": ["The learned potential PET-OMat, first guess at the structure, which DFT may not use (24 atoms): 5 s on 4 vCPUs (AMD EPYC).", "Our DFT code, r²SCAN single point (24 atoms, 36 k-points, spin-polarised): 51 s on 4 vCPUs (AMD EPYC).", "Our DFT code, r²SCAN single point, 22 runs: from 15 s (24 atoms, 112 k-points, light settings) to 5.6 min (48 atoms, 56 k-points, spin-polarised, light settings) on 16 vCPUs (AMD EPYC), summing to 30 min.", "Our DFT code, r²SCAN relaxation, 5 runs (spin-polarised): from 36 s (24 atoms, 45 k-points, 7 steps) to 4.2 min (48 atoms, 24 k-points, 10 steps) on 16 vCPUs (AMD EPYC), summing to 11 min.", "Our DFT code, r²SCAN single point (24 atoms, 112 k-points, spin-polarised, light settings): 85 s on 16 vCPUs (AMD EPYC).", "Our DFT code, r²SCAN single point with band energies, 2 runs (48 atoms, 40 k-points, spin-polarised): 2.3 min (bands at 21 k-points) and 5.6 min (bands at 56 k-points) on 16 vCPUs (AMD EPYC).", "Together these used 13 vCPU-hours."]}}